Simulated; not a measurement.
{"formula": "La2CoNiC", "space_group": "P4/mmm", "property": "relaxed structure and formation energy", "method": {"name": "r²SCAN", "program": "dft", "known_error": "On magnetic metals in our tests, it missed measured formation enthalpies by 0.08 eV per atom and volumes by 2% on average. Its competing phases and elements may have used any of our builds. Put on one zero, their energies agreed within 0.13 meV per atom in nine of ten, but about one magnetic run in fifty ended in another state."}, "notes": ["A learned potential took the relaxation's first steps, and DFT finished it. No distortion of lower symmetry was looked for, except any that an order of spins or orbitals brings, so the crystal may be unstable against one.", "The hull is built from a list of measured and predicted phases of these elements, in the same method. Most of those were relaxed by a learned potential and then loosely by DFT, which in a few left the potential's cell as it was.", "In our tests the cohesive energies of 22 transition metals missed by 0.4 eV per atom on average, and a compound carries its elements' errors in proportion.", "The states at the Fermi level are averaged over about 0.1 eV.", "Our list of phases has no other structure of this formula, so none was compared.", "r²SCAN puts the magnetic metals Cr, Fe and Co too low in energy beside many of their compounds, so one that has been made can seem unstable, most of all where that element is among its competing phases. In our tests, the formation energies of CoSb, Co₂P, Zr₂Co, HfCo₂, FeGe, FeSi and Cr₃Si lay about 0.1 to 0.2 eV per atom above measured ones, but those of Pt's alloys with Cr or Fe (CrPt₃, FePt, FePt₃ and Fe₃Pt) lay about as far below.", "r²SCAN can give a metal moments that are too large, or that the real one lacks, and can choose the wrong order."], "structure": {"cell": {"a": 5.271, "c": 3.6}, "sites": [["La", "2e", 0, 0.5, 0.5], ["Co", "1a", 0, 0, 0], ["Ni", "1c", 0.5, 0.5, 0], ["C", "1b", 0, 0, 0.5]], "relaxed_in": "r²SCAN", "before_relaxation": {"source": "a calculated one from the Alexandria database", "space_group": "P4/mmm", "cell": {"a": 5.248, "c": 3.61}, "sites": [["La", "2e", 0, 0.5, 0.5], ["Co", "1a", 0, 0, 0], ["Ni", "1c", 0.5, 0.5, 0], ["C", "1b", 0, 0, 0.5]]}}, "values": {"formation_energy_eV_per_atom": -0.144, "energy_above_hull_meV_per_atom": 98, "cohesive_energy_eV_per_atom": 5.12, "band_gap_eV": 0.0, "states_at_fermi_level_per_eV_per_atom": 0.48, "unenhanced_sommerfeld_coefficient_mJ_per_K2_per_mol_of_atoms": 1.13, "density_g_per_cm3": 6.76, "volume_Å3_per_atom": 20.0, "magnetic_order": "antiferromagnetic", "kind_of_order_is_decided_in_this_method": true, "net_moment_μB_per_formula_unit": 0.0, "dimensions_of_bonding": 3, "is_polar": false, "nearest_neighbours_Å": {"Co–C": 1.8, "La–C": 2.64, "La–Ni": 3.19}, "neighbours": {"La": "2 C at 2.64 Å (180° apart), 4 Co at 3.19 Å, 4 Ni at 3.19 Å and 6 La (2 at 3.60 and 4 at 3.73 Å)", "Co": "2 C at 1.80 Å (180° apart) and 8 La at 3.19 Å", "Ni": "8 La at 3.19 Å", "C": "2 Co at 1.80 Å (180° apart) and 4 La at 2.64 Å [CCo₂La₄ octahedron]"}, "shortest_distances_of_other_pairs_Å": {"Co–Co": 3.6, "Ni–Ni": 3.6, "Co–Ni": 3.73}, "lowest_mixture_of_other_formulas": [{"formula": "LaNi", "space_group": "Cmcm", "share_of_atoms": 0.4, "formation_energy_eV_per_atom": -0.264, "structure_is_from": "the Materials Project"}, {"formula": "LaCoC2", "space_group": "Cc", "share_of_atoms": 0.4, "formation_energy_eV_per_atom": -0.307, "structure_is_from": "the Materials Project"}, {"formula": "LaCo", "space_group": "P6_3/mmc", "share_of_atoms": 0.2, "formation_energy_eV_per_atom": -0.07, "structure_is_from": "our own calculations"}], "energy_above_that_mixture_meV_per_atom": 98}, "notes_on_the_results": {"notes": ["The formation energy is relative to double hcp La, ferromagnetic fcc Co (lower in r²SCAN than its usual form), ferromagnetic fcc Ni and graphite."]}, "run_times": {"relaxation_and_ground_state": ["The learned potential PET-OMat, first guess at the structure, which DFT may not use (5 atoms): 7 s on 4 vCPUs (Intel Xeon).", "r²SCAN single point, 11 runs: from 9 s (5 atoms, 90 k-points, spin-polarised) to 40 s (10 atoms, 216 k-points, spin-polarised, light settings) on 4 vCPUs, summing to 3.7 min.", "r²SCAN single point, 3 runs (spin-polarised): from 16 s (10 atoms, 490 k-points) to 37 s (20 atoms, 128 k-points, light settings) on 16 vCPUs, summing to 81 s.", "r²SCAN relaxation, 2 runs (5 atoms, 350 k-points, 5 steps): 21 to 24 s each on 4 vCPUs (Intel Xeon).", "r²SCAN relaxation (10 atoms, 192 k-points, spin-polarised, 5 steps): 13 s on 16 vCPUs (AMD EPYC).", "r²SCAN single point with band energies (10 atoms, 490 k-points, bands at 123 k-points, spin-polarised): 15 s on 16 vCPUs (AMD EPYC).", "Together these used 47 vCPU-minutes."]}}